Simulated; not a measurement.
{"formula": "CePuH2Cl4", "space_group": "P-6m2", "property": "refractive index and optical absorption", "method": {"name": "r²SCAN+rVV10 by independent particles, moved to HSE06's gap, without excitons, local fields, phonons or spin–orbit coupling", "program": "dft", "known_error": "We have no test on magnets, and in our tests on 54 other crystals with direct gaps over 1.2 eV, it missed the refractive index measured below the gap by 3% on average."}, "notes": ["Spin–orbit coupling, which is left out, splits a partly filled f shell, and may change the gap and this spectrum markedly.", "The onsets share the error of HSE06's gap. We have no test on such magnets, and in our tests on four magnetic dioxides of actinides HSE06 missed the measured gap by 0.3 eV on average.", "The remaining notes are on the crystal's structure and ground state.", "r²SCAN leaves the 4f electron of trivalent Ce at the Fermi level, which can make an insulator a metal. A partly filled 4f shell has several states in r²SCAN, and a calculation can end in one that is up to 0.1 eV per atom above the lowest.", "A partly filled 5f shell has several states in r²SCAN, and a calculation can end in one that is up to 0.1 eV per atom above the lowest, with another gap and another ranking of the magnetic orders.", "r²SCAN puts the filled 5f levels of plutonium too high and the empty ones too low, so the real gap may be much wider than r²SCAN's, as it was by 1.5 to 2 eV in our tests of three dioxides.", "r²SCAN+rVV10 can choose the wrong magnetic order, or give one to a crystal that really has none."], "caution": "Some of these results are doubtful; see the notes after them.", "values": {"refractive_index_at_long_wavelengths": 1.86, "electronic_permittivity": 3.46, "refractive_index_at_589_nm": 1.89, "refractive_index_at_589_nm_by_polarisation": {"across c": 1.93, "along c": 1.8}, "birefringence_at_long_wavelengths": 0.126, "birefringence_at_589_nm": 0.143, "abbe_number": 39, "onset_of_direct_absorption_at_1_per_μm_eV": 3.77, "onset_above_band_gap_eV": 0.41, "onset_of_direct_absorption_at_10_per_μm_eV": 4.03, "direct_absorption_at_589_nm_per_μm": 0, "efficiency_of_an_ideal_solar_cell_0.5_μm_thick_by_direct_absorption_percent": 0.4}, "structure": {"cell": {"a": 3.92, "c": 12.858}, "sites": [["Ce", "1a", 0, 0, 0], ["Pu", "1b", 0, 0, 0.5], ["H", "1c", "1/3", "2/3", 0], ["H", "1f", "2/3", "1/3", 0.5], ["Cl", "2h", "1/3", "2/3", 0.3637], ["Cl", "2i", "2/3", "1/3", 0.1392]], "relaxed_in": "r²SCAN+rVV10", "starting_structure": "a calculated one from the Open Quantum Materials Database"}, "ground_state": {"method": "r²SCAN+rVV10", "program": "dft", "energy_above_hull_meV_per_atom": 22, "magnetic_order": "antiferromagnetic"}, "notes_on_the_results": {"notes": ["Every transition is moved up by 3.02 eV, which makes the least direct gap 3.45 eV, as in HSE06. The band gap in HSE06 is 3.36 eV, and without phonons nothing is absorbed between the two.", "The transition across r²SCAN+rVV10's least direct gap is forbidden or nearly so: its Kane energy 2|p|²/m is under 0.01 eV. No transition at that point up to 3.0 eV higher has a mean Kane energy of 1 eV.", "Direct absorption that is under 1 per μm, but can still matter in a thick piece, begins at the least direct gap of 3.45 eV.", "Some polarisation reaches 1 per μm at 3.76 eV, and at 4.06 eV all of them do, a spread of 0.30 eV. By axis, it is first reached at 3.77 eV across c and 4.06 eV along c.", "Up to 10 eV, the mean ε₂, smoothed by 0.1 eV, has 6 peaks, of which the lowest in energy and the most prominent are 0.65 at 4.0 eV, 1.4 at 6.6 eV, 2.4 at 7.8 eV and 3.6 at 8.7 eV.", "The shift exceeds the gap that it corrects, so the strength of the absorption near the edge is uncertain. Where that absorption is strong, the index is uncertain too, even at long wavelengths. In a magnet one shift for all transitions is crude, and those within an ion's own shell, which colour many such crystals, are missing. Its magnetic order, with its orbitals, has less symmetry than the given structure, and so adds to any difference between polarisations. Domains, or warmth, would average that part out. Local fields would lower the index and the absorption most for light polarised perpendicular to its layers. In our tests on four layered semiconductors, that index less the one within the layers was 0.2 to 0.6 too high, so a large birefringence may be half the real one, and a small one many times too small or of the wrong sign. With Pu, spin–orbit coupling could lower the edge by anything from almost nothing to about 1.2 eV, and no value from this spectrum is corrected for that. If p, d or f levels of Pu form a band edge, spin–orbit coupling mixes them, which can brighten a weak or forbidden transition, though not one that parity forbids, and can shrink the spread between polarisations. r²SCAN+rVV10 misplaces the f levels of Ce and Pu, so the transitions from or to them are unreliable.", "The order of its spins splits polarisations that the given structure makes alike, so the spread of the onsets is unsure, and the birefringence may owe something to that order.", "The remaining notes are on the crystal's structure and ground state.", "The ground state's moments on plutonium are the spins alone, without the orbital moments that spin–orbit coupling brings. The real moments on plutonium, and their order, may be quite different, or they may vanish.", "A distortion to a lower symmetry strains the crystal by up to 0.2% and shifts atoms by up to 0.02 Å, which is averaged out in the structure that is given."]}, "run_times": {"this_property": ["HSE06 single point with band energies, with its SCF unconverged, 2 runs (16 atoms, 30 k-points, bands at 7 k-points, spin-polarised): 2.2 to 4.3 min each on 16 vCPUs (Intel Xeon).", "PBEsol+U single point, 2 runs (16 atoms, 8 k-points, spin-polarised): 41 to 45 s each on 4 vCPUs (Intel Xeon).", "PBEsol+U single point (16 atoms, 8 k-points, spin-polarised): 92 s on 16 vCPUs (Intel Xeon).", "PBEsol+U search for the lowest filling of the orbitals (16 atoms, 8 k-points, spin-polarised, light settings): 5.8 min on 4 vCPUs (Intel Xeon).", "HSE06 single point with band energies (16 atoms, 30 k-points, bands at 7 k-points, spin-polarised): 14 min on 16 vCPUs (Intel Xeon).", "r²SCAN+rVV10 single point with independent-particle optics, with its SCF unconverged, 2 runs (16 atoms, 200 k-points, 113 empty bands, spin-polarised): 8.2 to 18 min each on 16 vCPUs (Intel Xeon).", "r²SCAN+rVV10 single point with independent-particle optics (16 atoms, 200 k-points, 113 empty bands, k·p interpolation between the k-points, spin-polarised): 51 min on 32 vCPUs (Intel Xeon).", "r²SCAN+rVV10 single point with independent-particle optics (16 atoms, 200 k-points, 1 k-point for the optics, 68 empty bands, spin-polarised): 1.7 h on 16 vCPUs (Intel Xeon).", "Together these used 67 vCPU-hours."]}}